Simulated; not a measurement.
{"formula": "Rb2PbZnF6", "space_group": "Fm-3m", "property": "effective masses", "method": {"name": "r²SCAN without spin–orbit coupling or phonons, as the bare bands' conductivity masses, averaged over each edge's carriers at 300 K", "program": "The DFT code and BoltzTraP2 26.3.1", "known_error": "Without spin–orbit coupling, masses in compounds of Tl, Pb, Bi, Po or At can be far off, and in our tests on two lead chalcogenides were about four times the measured ones or more."}, "notes": ["The distance to the next band is the least at one k-point, among the states within 0.1 eV of the edge.", "Spin–orbit coupling on its heavy atoms can change the masses markedly.", "The remaining notes are on the crystal's structure and ground state.", "Without spin–orbit coupling, the gap in r²SCAN of a halide of Tl or Pb is typically about 10% too narrow.", "With spin–orbit coupling a gap in r²SCAN is usually too narrow, so it needn't be nearer the real one than the gap without."], "structure": {"cell": {"a": 8.863}, "sites": [["Rb", "8c", 0.25, 0.25, 0.25], ["Pb", "4a", 0, 0, 0], ["Zn", "4b", 0.5, 0.5, 0.5], ["F", "24e", 0.2711, 0, 0]], "relaxed_in": "r²SCAN", "starting_structure": "a calculated one from the Alexandria database"}, "values": {"electron_mass_mₑ": 0.79, "electron_density_of_states_mass_mₑ": 2.1, "effective_density_of_conduction_states_at_300_K_per_cm3": 7.8e+19, "conduction_bottom_at": "L", "distance_to_the_next_conduction_band_eV": 1.19, "hole_mass_mₑ": 0.93, "hole_density_of_states_mass_mₑ": 2.4, "effective_density_of_valence_states_at_300_K_per_cm3": 9.2e+19, "valence_top_at": "X", "distance_to_the_next_valence_band_eV": 1.36}, "ground_state": {"method": "r²SCAN", "program": "dft", "energy_above_hull_meV_per_atom": 25, "magnetic_order": "none"}, "run_times": {"this_property": ["r²SCAN single point with band energies, 3 runs (10 atoms, 4×4×4 k-mesh): from 7 s (bands at 3 k-points) to 14 s (bands at 119 k-points) on 4 vCPUs (Intel Xeon), summing to 29 s.", "r²SCAN single point with band energies, 3 runs (10 atoms, 4×4×4 k-mesh): from 5 s (bands at 210 k-points) to 10 s (bands at 320 k-points) on 16 vCPUs, summing to 24 s.", "BoltzTraP2, band interpolation and Boltzmann transport (10 atoms, 2 bands, 312 irreducible k-points): 11 s on 4 vCPUs (Intel Xeon).", "Together these used 9.1 vCPU-minutes."]}}